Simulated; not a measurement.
{"formula": "Ca3CrTa3N8", "space_group": "R-3m", "property": "magnetic ground state among collinear orders", "method": {"name": "r²SCAN", "program": "dft", "known_error": "On insulators without a U in our tests, it told rightly whether a magnet has a net moment or is an antiferromagnet in 124 of 135, missed measured ordered moments by 0.4 μB on average, and gave an order to 9 of 22 that really have none. Its competing phases and elements may have used any of our builds. Put on one zero, their energies agreed within 0.13 meV per atom in nine of ten, but about one magnetic run in fifty ended in another state."}, "notes": ["The moments are spins alone, and a site's is that within a sphere whose radius is about 0.4 of its atom's shortest bond.", "The values with spin–orbit coupling rest on a further run, with no atom moved and the spins started along c. All the others leave it out."], "caution": "Some of these results are doubtful; see the notes after them.", "values": {"magnetic_order": "antiferromagnetic", "kind_of_order_is_decided_in_this_method": true, "net_moment_μB_per_formula_unit": 0.0, "site_moments_μB": {"Cr": [2.37, -2.37]}, "with_spin_orbit": {"sizes_of_spin_moments_μB": {"Cr": 2.37}}, "without_it_on_the_same_k_points": {"sizes_of_spin_moments_μB": {"Cr": 2.37}}, "list_of_orders": [{"order": "the ground state's order (spins opposed in 2/3 of the Cr–Cr pairs at 6.23 Å and 2/3 at 6.61 Å)", "energy_meV_per_magnetic_atom": -20}, {"order": "spins opposed in 2/3 of the Cr–Cr pairs at 6.23 Å and 1/3 at 6.61 Å", "energy_meV_per_magnetic_atom": -16.5}, {"order": "spins opposed in none of the Cr–Cr pairs at 6.23 Å and all at 6.61 Å", "energy_meV_per_magnetic_atom": -6.3}, {"order": "parallel spins", "energy_meV_per_magnetic_atom": 0}]}, "structure": {"cell": {"a": 6.228, "c": 16.656}, "sites": [["Ca", "9d", 0.5, 0, 0.5], ["Cr", "3a", 0, 0, 0], ["Ta", "9e", 0.5, 0, 0], ["N", "6c", 0, 0, 0.2622], ["N", "18h", 0.165, 0.835, 0.6013]], "relaxed_in": "r²SCAN", "starting_structure": "a calculated one from the Alexandria database"}, "ground_state": {"method": "r²SCAN", "program": "dft", "energy_above_hull_meV_per_atom": 55}, "notes_on_the_results": {"notes": ["By their coarse meshes of k-points, the list's energies can be several meV off.", "Spins are opposed in 2/3 of the Cr–Cr pairs at 6.23 Å and in 2/3 at 6.61 Å. The spins form alternating (012) layers, 4.5 Å apart. With its spins parallel, the net moment is 2.97 μB per formula unit, which counts the spin outside the spheres too.", "This is the lowest state found from five collinear starts. The list's distances and energies, per Cr, are from rougher runs with fewer k-points, on the structure relaxed from parallel spins. With the full k-points, and relaxed only where that promised a gain, this state lies 19.6 meV per Cr below parallel spins. Relaxing this order promised next to no gain, so its structure is the one to which the parallel start relaxed. The list leaves out the state without moments, which lies at +1835.", "Calculated moments can open a gap as narrow as this crystal's in one that is really a metal, as r²SCAN's do in TaSe₂, though a real gap may also be wider."]}}